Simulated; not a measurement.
{"formula": "Fr2KCeF6", "space_group": "Fm-3m", "property": "magnetic ground state among collinear orders", "method": {"name": "r²SCAN+U (U = 1 eV on Ce)", "program": "dft", "known_error": "On oxides and halides of Ce and uranium we have tested it on only two measured magnets, which are too few to give its error."}, "notes": ["The moments are spins alone, and a site's is that within a sphere whose radius is about 0.4 of its atom's shortest bond.", "The values with spin–orbit coupling rest on a further run, with no atom moved and the spins started along c. All the others leave it out. A small change in Ce's spin doesn't show that the coupling matters little.", "Nearly all the compounds of Fr from which the hull is built are copies of like elements' compounds, so a missing competing phase is likelier than usual.", "The electrons with a U may settle in several states, and this is the lowest that a search found in this cell. The moment on Ce is the spin alone, without the orbital moment, which opposes the spin and is usually larger.", "In our tests on UO₂, CeO₂ and CeF₃, the gap in r²SCAN+U was about 1 to 3 eV too narrow (against the measured gaps in Chen and Kaltsoyannis, J. Phys. Chem. C 126, 11426, 2022; Lukens et al., Chemical Science, 2023; and Itoh et al., Journal of Luminescence, 2009)."], "caution": "Some of these results are doubtful; see the notes after them.", "structure": {"cell": {"a": 9.713}, "sites": [["Fr", "8c", 0.25, 0.25, 0.25], ["K", "4a", 0, 0, 0], ["Ce", "4b", 0.5, 0.5, 0.5], ["F", "24e", 0.2641, 0, 0]], "relaxed_in": "r²SCAN+U (U = 1 eV on Ce)", "starting_structure": "a guess, made by putting other elements into another crystal's structure, with its cell estimated from like compounds, by learned potentials and a fit to DFT's volumes"}, "values": {"magnetic_order": "ferromagnetic", "kind_of_order_is_decided_in_this_method": false, "net_moment_μB_per_formula_unit": 1.0, "magnetisation_T": 0.051, "site_moments_μB": {"Ce": 0.93}, "with_spin_orbit": {"sizes_of_spin_moments_μB": {"Ce": 0.92}, "net_spin_moment_μB_per_formula_unit": 0.99}, "without_it_on_the_same_k_points": {"sizes_of_spin_moments_μB": {"Ce": 0.93}, "net_spin_moment_μB_per_formula_unit": 1.0}, "list_of_orders": [{"order": "spins opposed in half of the Ce–Ce pairs at 6.87 Å", "energy_meV_per_magnetic_atom": 0.0}, {"order": "parallel spins", "energy_meV_per_magnetic_atom": 0}, {"order": "spins opposed in 2/3 of the Ce–Ce pairs at 6.87 Å", "energy_meV_per_magnetic_atom": 0.0}, {"order": "no moments", "energy_meV_per_magnetic_atom": 963}]}, "ground_state": {"method": "r²SCAN+U", "program": "dft", "energy_above_hull_meV_per_atom": 0}, "notes_on_the_results": {"notes": ["By their coarse meshes of k-points, the list's energies can be several meV off.", "The lowest orders that were compared lie within 1 meV per magnetic atom of each other, so in this method the crystal would order only below about 10 K, if at all, unless other pairs of spins couple more strongly.", "The magnetic order is undecided, since the lowest states are too close to rank with confidence. One of them has opposed spins and no net moment, and the values are for another.", "This is the lowest state found from four collinear starts. The list's distances and energies, per Ce, are from rougher runs with fewer k-points, on the structure relaxed from parallel spins. With the full k-points, and relaxed only where that promised a gain, the best other state lies within 0.1 meV per Ce of it. In the list, the state at +963 is a metal."]}}